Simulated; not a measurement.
{"formula": "Ti4RhIr3", "space_group": "I4/mmm", "property": "Mössbauer parameters", "of": {"nucleus": "193Ir"}, "method": {"name": "r²SCAN", "program": "dft", "known_error": "These runs use's own PAW data, which differ from the ground state's."}, "notes": ["Spin–orbit coupling is left out, which can move the gradients at and beside Ir. In our tests it moved some heavy elements' by next to nothing, and Bi's in Bi₂Se₃ by over half."], "values": {"sites": {"Ir1": {"isomer_shift_mm_per_s": 1.66, "quadrupole_splitting_mm_per_s": 1.41, "Vzz_1e21_V_per_m2": 9.17, "asymmetry": 0, "Vzz_axis": "along c"}, "Ir2": {"isomer_shift_mm_per_s": 1.34, "quadrupole_splitting_mm_per_s": 0.69, "Vzz_1e21_V_per_m2": 4.47, "asymmetry": 0, "Vzz_axis": "along c"}}, "mean_isomer_shift_mm_per_s": 1.45}, "structure": {"cell": {"a": 4.144, "c": 13.819}, "sites": [["Ti", "8g", 0, 0.5, 0.1247], ["Rh", "2a", 0, 0, 0], ["Ir", "2b", 0, 0, 0.5], ["Ir", "4e", 0, 0, 0.2483]], "relaxed_in": "r²SCAN", "starting_structure": "a calculated one from the Alexandria database"}, "ground_state": {"method": "r²SCAN", "program": "dft", "energy_above_hull_meV_per_atom": 21, "magnetic_order": "none"}, "notes_on_the_results": {"notes": ["The parameters are for atoms at rest. Velocities are for the γ ray of 73 keV. The splitting has the sign of eQVzz, for the ground level's tabulated quadrupole moment Q of +751 mb (Stone, IAEA, INDC(NDS)-0833, 2021). A site's number counts its element's sites in the structure's order.", "By Löwdin's projections in the DFT code, Ir1's d orbitals hold 8.00 electrons, and dxy + dx²−y² − (dxz + dyz)/2 − dz² is −0.06, with z along the axis of Vzz; Ir2's d orbitals hold 7.99 electrons, and dxy + dx²−y² − (dxz + dyz)/2 − dz² is −0.09, with z along the axis of Vzz. These counts move charge from anions to cations, so they compare only between sites with like neighbours, and to about 0.03 electron. A positive imbalance makes Vzz more positive, but uneven p orbitals, which aren't counted, often outweigh it.", "The isomer shift is against Ir metal, from the density at the nucleus by a straight line that is fitted to the measured shifts of 7 sites. So few sites make the known error itself unsure, and five of them are complex ions, which we calculated in salts of our own choice."]}, "run_times": {"this_property": ["r²SCAN single point with electric field gradients (8 atoms, 3,200 k-points): 50 s on 4 vCPUs (Intel Xeon).", "r²SCAN single point with electric field gradients on a coarser k-mesh as a check (8 atoms, 1,728 k-points): 56 s on 4 vCPUs (Intel Xeon).", "r²SCAN single point (8 atoms, 800 k-points): 16 s on 4 vCPUs (AMD EPYC).", "Together these used 8.1 vCPU-minutes."]}}